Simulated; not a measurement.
{"formula": "FeRuP2", "space_group": "P2_1/m", "property": "magnetic ground state among collinear orders", "method": {"name": "r²SCAN", "program": "dft", "known_error": "On metals of V to Ni other than oxides and halides in our tests, it told rightly whether a magnet has a net moment or is an antiferromagnet in 82 of 96, made strong magnets' net moments 14% too large on average, and gave moments to 13 of 22 that have no magnetic order. Its competing phases and elements may have used any of our builds. Put on one zero, their energies agreed within 0.13 meV per atom in nine of ten, but about one magnetic run in fifty ended in another state."}, "notes": ["The moments are spins alone, and a site's is that within a sphere whose radius is about 0.4 of its atom's shortest bond.", "r²SCAN puts the magnetic metals Cr, Fe and Co too low in energy beside many of their compounds, so one that has been made can seem unstable, most of all where that element is among its competing phases.", "Plain r²SCAN's moments in the antiferromagnetic metals that we tested were about right where the measured ones are large, but 1 to 2 μB too high where those are about 2 μB or less. Plain r²SCAN also gives moments, small or large, to many metals that have no magnetic order."], "caution": "Some of these results are doubtful; see the notes after them.", "values": {"magnetic_order": "antiferromagnetic", "kind_of_order_is_decided_in_this_method": true, "net_moment_μB_per_formula_unit": 0.0, "site_moments_μB": {"Fe": [1.14, -1.14], "Ru": [0.18, -0.18]}, "list_of_orders": [{"order": "the ground state's order (spins opposed in all of the Fe–Fe pairs at 2.87 Å, all at 3.88 Å and all at 5.34 Å)", "energy_meV_per_magnetic_atom": -44}, {"order": "spins opposed in all of the Fe–Fe pairs at 2.87 Å, all at 3.88 Å and none at 5.34 Å", "energy_meV_per_magnetic_atom": -38}, {"order": "spins opposed in none of the Fe–Fe pairs at 2.87 Å, all at 3.88 Å and all at 5.34 Å", "energy_meV_per_magnetic_atom": -29}, {"order": "spins opposed in none of the Fe–Fe pairs at 2.87 Å, all at 3.88 Å and none at 5.34 Å", "energy_meV_per_magnetic_atom": -23}, {"order": "parallel spins (0.6 μB on Fe)", "energy_meV_per_magnetic_atom": 0}]}, "structure": {"cell": {"a": 5.352, "b": 3.114, "c": 5.962, "beta": 90.43}, "sites": [["Fe", "2e", 0.0017, 0.25, 0.2013], ["Ru", "2e", 0.5051, 0.25, 0.294], ["P", "2e", 0.2936, 0.25, 0.9358], ["P", "2e", 0.8219, 0.25, 0.5698]], "relaxed_in": "r²SCAN", "starting_structure": "a calculated one from the Open Quantum Materials Database"}, "ground_state": {"method": "r²SCAN", "program": "dft", "energy_above_hull_meV_per_atom": 24}, "notes_on_the_results": {"notes": ["By their coarse meshes of k-points, the list's energies can be several meV off.", "Spins are opposed in all of the Fe–Fe pairs at 2.86 Å and in none at 3.11 Å. The spins form alternating (1 0 −2) layers, 2.6 Å apart.", "This is the lowest state found from 19 collinear starts. The list's distances and energies, per Fe, are from rougher runs with fewer k-points, on the structure relaxed from parallel spins. With the two compared states relaxed and with the full k-points, this state lies 51 meV per Fe below parallel spins. The list leaves out further states, from −11.9 up."]}}